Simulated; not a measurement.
{"formula": "MoRu3", "space_group": "Imm2", "property": "relaxed structure and formation energy", "method": {"name": "r²SCAN", "program": "dft", "known_error": "On alloys and other crystals with few anions or none in our tests, it missed measured formation enthalpies by 0.05 eV per atom and volumes by 1.5% on average. Its competing phases and elements may have used one too. Put on one zero, their energies agreed within 0.13 meV per atom in nine of ten, but about one magnetic run in fifty ended in another state."}, "notes": ["A learned potential took the relaxation's first steps, and DFT finished it. No distortion of lower symmetry was looked for, except any that an order of spins or orbitals brings, so the crystal may be unstable against one.", "The hull is built from a list of measured and predicted phases of these elements, in the same method. Most of those were relaxed by a learned potential and then loosely by DFT, which in a few left the potential's cell as it was.", "In our tests the cohesive energies of 22 transition metals missed by 0.4 eV per atom on average, and a compound carries its elements' errors in proportion.", "The states at the Fermi level are averaged over about 0.1 eV.", "A label such as Ru1 counts that element's sites, in the structure's order.", "The formation energy is relative to bcc Mo and hcp Ru."], "caution": "Some of these results are doubtful; see the notes after them.", "values": {"formation_energy_eV_per_atom": -0.019, "energy_above_hull_meV_per_atom": 32, "cohesive_energy_eV_per_atom": 6.15, "band_gap_eV": 0.0, "states_at_fermi_level_per_eV_per_atom": 0.83, "unenhanced_sommerfeld_coefficient_mJ_per_K2_per_mol_of_atoms": 1.95, "density_g_per_cm3": 11.86, "volume_Å3_per_atom": 13.98, "magnetic_order": "none", "dimensions_of_bonding": 3, "is_polar": true, "nearest_neighbours_Å": {"Mo–Ru": 2.65, "Ru–Ru": 2.67}, "neighbours": {"Mo": "10 Ru at 2.65 to 2.74 Å and 2 Mo at 2.73 Å [anticuboctahedron]", "Ru1": "8 Ru (4 at 2.67, 2 at 2.68 and 2 at 2.73 Å) and 4 Mo (2 at 2.72 and 2 at 2.74 Å) [anticuboctahedron]", "Ru2": "3 Mo (1 at 2.65 and 2 at 2.69 Å) and 9 Ru (2 at 2.67, 1 at 2.68 and 6 at 2.73 Å) [anticuboctahedron]"}, "lowest_mixture_of_other_formulas": [{"formula": "MoRu7", "space_group": "P-3m1", "share_of_atoms": 0.857, "formation_energy_eV_per_atom": -0.035, "structure_is_from": "our own calculations"}, {"formula": "Mo", "share_of_atoms": 0.143}], "energy_above_that_mixture_meV_per_atom": 12}, "structure": {"cell": {"a": 2.733, "b": 8.647, "c": 4.731}, "sites": [["Mo", "2a", 0, 0, 0], ["Ru", "2b", 0, 0.5, 0.0032], ["Ru", "4d", 0, 0.2483, 0.6708]], "relaxed_in": "r²SCAN", "before_relaxation": {"source": "a calculated one from the Alexandria database", "space_group": "Imm2", "cell": {"a": 2.762, "b": 8.719, "c": 4.763}, "sites": [["Mo", "2a", 0, 0, 0], ["Ru", "2b", 0, 0.5, 0.0031], ["Ru", "4d", 0, 0.2489, 0.6704]]}}, "notes_on_the_results": {"notes": ["The crystal lies 32 meV per atom above another structure of this formula, one from the Materials Project in space group P6_3/mmc. That structure has a formation energy of −0.050 eV per atom and 14.0 Å³ per atom, and is listed with 8 atoms in its primitive cell. On its own mesh of k-points, that structure's gap is zero in r²SCAN.", "No lower state came from starting with parallel or opposed spins."]}, "run_times": {"relaxation_and_ground_state": ["The learned potential PET-MAD, first guess at the structure, which DFT may not use (4 atoms): 11 s on 4 vCPUs (AMD EPYC).", "r²SCAN single point, 13 runs: from 7 s (4 atoms, 768 k-points, light settings) to 17 s (8 atoms, 270 k-points, spin-polarised, light settings) on 4 vCPUs (AMD EPYC), summing to 2.3 min.", "r²SCAN single point, 3 runs (8 atoms, 384 k-points, spin-polarised, light settings): 12 to 15 s each on 16 vCPUs (AMD EPYC), summing to 40 s.", "r²SCAN relaxation (4 atoms, 768 k-points, 5 steps): 16 s on 4 vCPUs (AMD EPYC).", "r²SCAN relaxation (4 atoms, 3,888 k-points, 6 steps): 20 s on 16 vCPUs (AMD EPYC).", "r²SCAN single point with band energies (4 atoms, 784 k-points, bands at 588 k-points): 23 s on 4 vCPUs (AMD EPYC).", "Together these used 29 vCPU-minutes."]}}